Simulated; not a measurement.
{"formula": "BiSe2", "space_group": "C2/m", "property": "Raman spectrum", "method": {"name": "harmonic modes at Γ, from force constants by displacements in r²SCAN+rVV10, and Born charges and Raman tensors by perturbation theory in r²SCAN, with Placzek's formula for a powder's areas at 532 nm and 300 K, off resonance", "program": "The DFT code, with our own scripts for the modes, their symmetries and their areas", "known_error": "In our tests on 40 insulators, half of 110 measured Raman lines were met within 1.4%, and nine in ten within 7%; the line of largest area was the one that is measured strongest in 8 of 10 crystals (whose spectra we took from memory), and no efficiency was set against a measured one."}, "notes": ["Strongest means of largest area. Widths aren't calculated, and a narrow line may stand taller.", "Only a few kinds of bond are examined in naming a mode's motion, so it may also stretch others.", "The vibrations are calculated without spin–orbit coupling, which can shift them with such heavy atoms.", "The remaining notes are on the crystal's structure and ground state.", "The ground state's two gaps alone don't show whether spin–orbit coupling has inverted the bands.", "Without spin–orbit coupling, the gap in r²SCAN+rVV10 of a compound of Pb, Bi or Po can be far wider than the real one, as it is in PbTe and Bi₂Te₃.", "With spin–orbit coupling a gap in r²SCAN+rVV10 is usually too narrow, unless the bands are inverted, so it needn't be nearer the real one than the gap without."], "caution": "Some of these results are doubtful; see the notes after them.", "values": {"lines_allowed_by_symmetry": 18, "strongest_line_cm-1": 181, "strongest_line_percent_of_area": 39, "strongest_line_efficiency_1e-9_per_cm_per_sr": 35000, "total_efficiency_1e-9_per_cm_per_sr": 91000, "lines": [{"frequency_cm-1": 32, "symmetry": "Bg", "area_percent_of_strongest": null, "kinetic_energy_and_motion": "Bi 79%, Se 21%"}, {"frequency_cm-1": 36, "symmetry": "Bg", "area_percent_of_strongest": null, "kinetic_energy_and_motion": "Bi 73%, Se 27%"}, {"frequency_cm-1": 46, "symmetry": "Ag", "area_percent_of_strongest": null, "kinetic_energy_and_motion": "Bi 80%, Se 20%"}, {"frequency_cm-1": 56, "symmetry": "Ag", "area_percent_of_strongest": 2, "kinetic_energy_and_motion": "Bi 72%, Se 28%"}, {"frequency_cm-1": 74, "symmetry": "Bg", "area_percent_of_strongest": 50, "kinetic_energy_and_motion": "Se 72%, Bi 28%; stretches Bi–Se"}, {"frequency_cm-1": 81, "symmetry": "Ag", "area_percent_of_strongest": 8, "kinetic_energy_and_motion": "Bi 84%, Se 16%"}, {"frequency_cm-1": 100, "symmetry": "Ag", "area_percent_of_strongest": 5, "kinetic_energy_and_motion": "Bi 79%, Se 21%"}, {"frequency_cm-1": 101, "symmetry": "Bg", "area_percent_of_strongest": 37, "kinetic_energy_and_motion": "Se 82%, Bi 18%; stretches Bi–Se"}, {"frequency_cm-1": 133, "symmetry": "Bg", "area_percent_of_strongest": 1, "kinetic_energy_and_motion": "Se 100%; stretches Bi–Se"}, {"frequency_cm-1": 137, "symmetry": "Ag", "area_percent_of_strongest": 8, "kinetic_energy_and_motion": "Se 81%, Bi 19%; stretches Bi–Se"}, {"frequency_cm-1": 138, "symmetry": "Bg", "area_percent_of_strongest": 1, "kinetic_energy_and_motion": "Se 99%"}, {"frequency_cm-1": 141, "symmetry": "Ag", "area_percent_of_strongest": 2, "kinetic_energy_and_motion": "Se 70%, Bi 30%; stretches Bi–Se"}, {"frequency_cm-1": 156, "symmetry": "Ag", "area_percent_of_strongest": 8, "kinetic_energy_and_motion": "Se 98%; turns Se₂ groups"}, {"frequency_cm-1": 158, "symmetry": "Ag", "area_percent_of_strongest": 19, "kinetic_energy_and_motion": "Se 97%; turns Se₂ groups"}, {"frequency_cm-1": 181, "symmetry": "Ag", "area_percent_of_strongest": 100, "kinetic_energy_and_motion": "Se 84%, Bi 16%; stretches Bi–Se"}, {"frequency_cm-1": 188, "symmetry": "Ag", "area_percent_of_strongest": 9, "kinetic_energy_and_motion": "Se 85%; stretches Bi–Se"}, {"frequency_cm-1": 258, "symmetry": "Ag", "area_percent_of_strongest": 4, "kinetic_energy_and_motion": "Se 100%; stretches Se–Se"}, {"frequency_cm-1": 266, "symmetry": "Ag", "area_percent_of_strongest": 6, "kinetic_energy_and_motion": "Se 100%; stretches Se–Se"}], "optical_modes_by_where_symmetry_allows_them": {"Raman": "12Ag + 6Bg", "infrared": "5Au + 10Bu"}, "mean_electronic_permittivity": 14.96}, "structure": {"cell": {"a": 16.75, "b": 4.163, "c": 12.066, "beta": 127.47}, "sites": [["Bi", "4i", 0.1102, 0, 0.394], ["Bi", "4i", 0.1987, 0, 0.0944], ["Se", "4i", 0.1552, 0, 0.8367], ["Se", "4i", 0.2895, 0, 0.6558], ["Se", "4i", 0.4152, 0, 0.4567], ["Se", "4i", 0.4636, 0, 0.0592]], "relaxed_in": "r²SCAN+rVV10", "starting_structure": "a calculated one from the Materials Project"}, "ground_state": {"method": "r²SCAN+rVV10", "program": "dft", "energy_above_hull_meV_per_atom": 15, "magnetic_order": "none"}, "notes_on_the_results": {"notes": ["Its lines under 50 cm⁻¹ aren't counted among the strongest, in the shares or in the efficiencies. They lie close to the laser's own line, and their areas go nearly as the inverse square of an unsure frequency. As calculated, and in percent of the strongest line above 50 cm⁻¹, those areas are 92 at 32, 4 at 36 and 62 at 46 cm⁻¹.", "In the vibration at 181 cm⁻¹, with the largest move of an atom taken as 0.1 Å, the first-order changes of length include 0.00 to +0.12 Å for Bi–Se (2.73 to 3.00 Å long, and changing most at 2.73).", "For the three strongest lines above 50 cm⁻¹, the sites with at least 15% of the kinetic energy are: Se1 (51%) and Se2 (25%) in the Ag line at 181 cm⁻¹; Se4 (53%), Bi2 (28%) and Se1 (19%) in the Bg line at 74 cm⁻¹; Se3 (43%), Se2 (40%) and Bi1 (17%) in the Bg line at 101 cm⁻¹. An element's sites are numbered in the structure's order.", "With a least direct gap of only 0.99 eV in r²SCAN+rVV10, the Raman strengths are rough, and in our test a gap of 1.2 eV gave ZnO the wrong strongest line. They grow fast as a gap narrows, so any error in the gap shows in them, and a laser of 2.33 eV that is near the real gap, or above it, gives other strengths, by resonance.", "A separate calculation of its harmonic spectrum, by frozen waves, found no imaginary mode at its own wavevectors."]}, "run_times": {"this_property": ["r²SCAN+rVV10 finite-difference Γ-point phonons with their ground state (12 atoms, 81 k-points): 3.3 min on 16 vCPUs (AMD EPYC).", "r²SCAN DFPT permittivity and Born charges with their ground state (12 atoms, 81 k-points, 375-point k-mesh for the density and further k-points of its own for the field's response): 4.4 min on 16 vCPUs (AMD EPYC).", "r²SCAN DFPT Raman tensors and χ⁽²⁾ with their ground state (12 atoms, 72 k-points, 1,125-point k-mesh for the density and further k-points of its own for the field's response): 15 min on 32 vCPUs (AMD EPYC).", "Together these used 10 vCPU-hours."]}}